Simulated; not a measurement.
{"formula": "Sc6C2PSe3", "space_group": "C2/m", "property": "plasma frequency and Fermi velocity", "method": {"name": "r²SCAN", "program": "Our DFT code and BoltzTraP2 26.3.1", "known_error": "In our tests on 28 metals, its plasma frequencies missed the measured ones by 13% in the median and were mostly too high, most of all in the magnets Fe and FeSn, at 1.7 and 2.6 times the measured."}, "notes": ["BoltzTraP2 interpolated the bands from 262 irreducible k-points. The sums over the Fermi surface are at 300 K, without spin–orbit coupling. The plasma frequency is Drude's, unscreened. All electrons are taken to have one mean free path λ, which isn't calculated. Correlations that make electrons heavier are left out."], "values": {"plasma_frequency_eV": 2.91, "rms_fermi_velocity_1e5_m_per_s": 5.34, "resistivity_times_mean_free_path_1e-16_ohm_m2": 31.8, "lowest_plasma_frequency_eV": 2.33, "highest_plasma_frequency_eV": 3.39, "resistivity_times_mean_free_path_along_best_axis_1e-16_ohm_m2": 24.6, "resistivity_times_mean_free_path_along_worst_axis_1e-16_ohm_m2": 47.5}, "structure": {"cell": {"a": 16.133, "b": 3.6, "c": 7.47, "beta": 105.3}, "sites": [["Sc", "4i", 0.1686, 0, 0.1264], ["Sc", "4i", 0.1801, 0, 0.557], ["Sc", "4i", 0.479, 0, 0.7476], ["C", "4i", 0.33, 0, 0.6618], ["P", "2a", 0, 0, 0], ["Se", "2c", 0, 0, 0.5], ["Se", "4i", 0.3375, 0, 0.1677]], "relaxed_in": "r²SCAN", "starting_structure": "a calculated one from the Alexandria database"}, "ground_state": {"method": "r²SCAN", "program": "our DFT code", "energy_above_hull_meV_per_atom": 16, "magnetic_order": "none"}, "repeats": [{"of": "a sum over the Fermi surface", "report": ["Fermi surface at 300 K, on the structure that our DFT code relaxed, by BoltzTraP2 on VASP's bands in r²SCAN without spin–orbit coupling.", "The plasma frequency is 3.39 eV along b, 2.93 at 22° from the normal to the ab plane and 2.33 along [10−1], with a root mean square of 2.91. The root-mean-square velocity is 5.34 × 10⁵ m/s. On its own k-mesh and at 300 K, this sum has 0.20 states per eV and atom at the Fermi level.", "With one mean free path for all electrons, the resistivity times that path is 24.6 × 10⁻¹⁶ Ω m² along b, 30.8 at 24° from the normal to the ab plane and 47.5 at 2° from [10−1], with a harmonic mean of 31.8.", "Each run chooses its own uniform k-mesh, which here has 972 points, so part of any difference from another run may be the mesh's."], "run_times": {"this_calculation": ["BoltzTraP2, band interpolation and Boltzmann transport, 2 runs (12 atoms, 2 bands): 2 s (112 irreducible k-points) and 2 s (262 irreducible k-points) on 4 vCPUs (AMD EPYC)."]}}], "notes_on_the_results": {"notes": ["The plasma frequency is 3.39 eV along b, 2.93 at 22° from the normal to the ab plane and 2.33 along [10−1], with a root mean square of 2.91. On their own k-mesh, these sums have 0.20 states per eV and atom at the Fermi level.", "The resistivity times λ is 24.6 × 10⁻¹⁶ Ω m² along b, 30.8 at 24° from the normal to the ab plane and 47.5 at 2° from [10−1], with a harmonic mean of 31.8."]}, "run_times": {"this_property": ["Our DFT code, r²SCAN single point with band energies, 3 runs (12 atoms, 240 k-points): from 11 s (bands at 112 k-points) to 18 s (bands at 320 k-points) on 16 vCPUs (AMD EPYC), summing to 44 s.", "BoltzTraP2, band interpolation and Boltzmann transport, 2 runs (12 atoms, 2 bands): 4 s (112 irreducible k-points) and 4 s (262 irreducible k-points) on 4 vCPUs (AMD EPYC).", "Together these used 12 vCPU-minutes."]}}